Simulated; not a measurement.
{"formula": "Ga5As3Se3", "space_group": "Pmm2", "property": "point defect", "of": {"defect": "As on Se's site", "site": ["Se", "2h", 0.5, 0.3454, 0.2768]}, "method": {"name": "r²SCAN+rVV10 supercell at one k-point, searched from several starting structures in PBEsol, corrected for its size, and set against HSE06's band edges", "program": "VASP 6.6.1, with our DFT code for the band edges and the permittivity, and pydefect 0.10.1 for the correction", "known_error": "This sort of defect wasn't checked systematically, but donors' levels deeper than 0.1 eV were 0.4 eV from measured ones on average, and anion vacancies' 0.6 eV, and localised holes were up to 0.8 eV too deep; formation energies were 0.5 eV off for Schottky and Frenkel pairs, nearly all in halides, and a like calculation of neutral oxygen vacancies was 0.8 eV off."}, "notes": ["Only the nearest neighbours are listed, so longer bonds may be left out."], "caution": "Some of these results are doubtful; see the notes after them.", "structure": {"cell": {"a": 3.932, "b": 11.768, "c": 5.62}, "sites": [["Ga", "1a", 0, 0, 0], ["Ga", "2g", 0, 0.3419, 0.0079], ["Ga", "2h", 0.5, 0.1695, 0.5033], ["As", "1c", 0.5, 0, 0.2541], ["As", "2g", 0, 0.1718, 0.7573], ["Se", "1b", 0, 0.5, 0.7553], ["Se", "2h", 0.5, 0.3454, 0.2768]], "relaxed_in": "r²SCAN+rVV10", "starting_structure": "a calculated one, made by putting other elements into a structure from the Materials Project or the Crystallography Open Database and relaxing it with the learned potential PET-OMat"}, "values": {"host_band_gap_eV": 1.47, "stable_charges": [0, -1], "further_charges_may_be_stable": true, "transition_levels": [{"charges": "0/-1", "above_valence_band_eV": 0.39, "below_conduction_band_eV": 1.08, "kind": "hole localised at the defect"}], "formation_energy_with_fermi_level_at_valence_band_top_eV": {"0": 0.78, "-1": 1.17}, "formation_energy_with_fermi_level_in_mid_gap_eV": 0.43, "growth_for_these_energies": {"favours_the_defect": "most", "chemical_potentials_from_elements_at_0_K_eV": {"As": 0.0, "Se": -0.57}, "in_equilibrium_with": ["the phases into which the crystal would decompose, in its place", "elemental As", "solid GaAs from the Materials Project", "solid Ga₂Se₃ from the Materials Project"]}, "opposite_growth": {"chemical_potentials_from_elements_at_0_K_eV": {"As": -0.29, "Se": -0.77}, "in_equilibrium_with": ["the phases into which the crystal would decompose, in its place", "solid GaAs from the Materials Project", "solid GaSe from the Materials Project"], "adds_to_formation_energy_eV": 0.1}, "unpaired_electrons": {"0": 1, "-1": 0}, "capture_of_a_carrier": {"charge_before": 0, "captures": "electron", "zero_phonon_line_eV": 1.08, "relaxation_energy_eV": 0.38, "mean_phonon_energy_meV": 20, "huang_rhys_factor": 19.0, "classical_barrier_to_nonradiative_capture_eV": 0.32, "emission_peak_if_radiative_eV": 0.7, "emission_width_at_300_K_eV": 0.34}}, "ground_state": {"method": "r²SCAN+rVV10", "program": "our DFT code", "energy_above_hull_meV_per_atom": 7, "magnetic_order": "none"}, "notes_on_the_results": {"notes": ["Charges from +1 to −1 were calculated, in a supercell of 55 atoms whose images lie 9.7 Å apart. There, at one mean-value k-point, away from Γ, VASP relaxed ten defect structures with PBEsol, and then, with r²SCAN+rVV10, the best at each charge that the defect held. A relaxation stops, often at its first step in the second functional, once it is predicted to gain under 4 meV more in the first or 8 meV in the second, and that gain is counted. One that runs out of steps may have up to 50 meV left. The size correction (after Kumagai and Oba) uses a static permittivity of 11.1 to 12.8 by axis. Of two sites it is on the one that is lowest at a charge of −1, by 0.91 eV in PBEsol. Its other charges were started only there, and on another site its levels may differ.", "Aligned by the mean electrostatic potential, HSE06's valence-band top lies 0.28 eV below r²SCAN+rVV10's, and its conduction-band bottom 0.26 eV above r²SCAN+rVV10's, whose gap is 0.93 eV with the supercell's settings. Unless it is said below, a deep level stays put while those edges move, so its depth changes by that edge's shift.", "At the level (0/−1) the hole is localised on a pair of Se that were 3.89 Å apart. Its energy is taken from the orbital that it empties, in the distorted cell with that orbital filled, since r²SCAN would spread it out, and moves with the valence-band top from r²SCAN to HSE06. It isn't known whether the defect can turn positive, since no starting structure put a second hole into the first one's distortion.", "At a charge of −1, it has 3 Ga at 2.40 to 2.43 Å, where Se had 3 Ga at 2.43 to 2.48 Å. At a charge of 0 the defect has the localised hole. It is shared by two Se, which close from 3.89 to 3.37 Å and hold 36% and 35% of its orbital.", "These energies put the crystal 7 meV per atom above its competing phases of other formulas, which is within the functional's error, so it is taken as level with them, which narrows the chemical potentials' range or fixes them.", "At a charge of 0 the defect can capture an electron from the conduction-band bottom, which frees 1.08 eV. The atoms then move, by 4.8 amu^½ Å in mass-weighted distance, and give 0.38 eV to phonons, so the emission peaks at 0.70 eV. Of that relaxation, 0.06 eV is the correction for the cell's size, mostly for the ions' polarisation beyond it. The motion and its forces are only those within the cell. By the forces that set off that motion, the phonons' mean energy is 20 meV, and so the Huang–Rhys factor is 19. That makes the band 0.21 eV wide at half its height in the cold, and 0.34 eV at 300 K. The two states' parabolas cross 0.32 eV up, which is the classical barrier to capture without light. Any error in HSE06's gap passes into these energies. Stiff modes rule the phonons' mean energy, so the Huang–Rhys factor is a lower bound. In our tests in GaN, this method's emission peaks were 0.15 to 0.9 eV too low.", "With the Fermi level less than 0.30 eV below the conduction-band bottom its energy is below zero, so it would form until it had pushed the Fermi level back.", "The remaining notes are on the crystal's structure and ground state.", "At its size, the gap in r²SCAN+rVV10 is typically 20 to 40% too narrow, by our tests, and can be under half the real one."]}, "run_times": {"this_property": ["Our DFT code, r²SCAN single point, 2 runs (11 atoms): 19 s (32 k-points) and 36 s (140 k-points) on 4 vCPUs (AMD EPYC).", "Our DFT code, r²SCAN single point with band energies (11 atoms, 100 k-points, bands at 118 k-points): 21 s on 16 vCPUs (AMD EPYC).", "Our DFT code, r²SCAN single point with band energies (11 atoms, 100 k-points, bands at 26 k-points): 25 s on 4 vCPUs (AMD EPYC).", "Our DFT code, HSE06 single point with band energies (11 atoms, 64 k-points, bands at 1 k-point): 3.2 min on 16 vCPUs (Intel Xeon).", "Our DFT code, r²SCAN single point with band energies (11 atoms, 72 k-points, bands at 4 k-points): 24 s on 4 vCPUs (Intel Xeon).", "Our DFT code, r²SCAN DFPT Γ-point phonons, permittivity and Born charges with their ground state (11 atoms, 100 k-points, further k-points of its own for the field's response): 3.0 min on 16 vCPUs (Intel Xeon).", "pydefect, finite-size charge corrections, 14 runs: 2 s each on 4 vCPUs, summing to 28 s.", "Its runs, timed or not, include those on the perfect crystal, and any on an element, but not those behind its hull of competing phases."]}}